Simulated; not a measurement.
{"formula": "BaSr3Zn", "space_group": "Pm-3m", "property": "Bader charges", "method": {"name": "r²SCAN, with Bader's analysis of the density", "program": "our DFT code", "known_error": "In our tests on over 100 crystals, our DFT code's and VASP's mean charges of an element differed by 0.01 e in the median, and by about 0.3 e at most, in perchlorates, where our DFT code's match a calculation with all the electrons."}, "notes": ["A Bader charge is not an oxidation state: in a salt it's usually smaller, and in an alloy it also counts how the atoms share the space.", "Our own script averages the atoms' charges, and gives any maximum of the density on a bond between two like atoms of a non-metal or metalloid to those atoms.", "The remaining notes are on the crystal's structure and ground state.", "r²SCAN can give a metal moments that are too large, or that the real one lacks, and can choose the wrong order."], "caution": "Some of these results are doubtful; see the notes after them.", "values": {"mean_charges_e": null}, "structure": {"cell": {"a": 6.364}, "sites": [["Ba", "1a", 0, 0, 0], ["Sr", "3c", 0, 0.5, 0.5], ["Zn", "1b", 0.5, 0.5, 0.5]], "relaxed_in": "r²SCAN", "starting_structure": "a calculated one from the Alexandria database"}, "ground_state": {"method": "r²SCAN", "program": "our DFT code", "energy_above_hull_meV_per_atom": 45, "magnetic_order": "ferrimagnetic"}, "notes_on_the_results": {"notes": ["A run for this analysis departs from the ground state's: a moment differs by 0.20 μB. So one of the two isn't converged, or they are in different states. For that reason its figures, which follow, don't count as the crystal's values.", "Bader charges, in e, as each element's mean: Ba +0.43, Sr +0.86 and Zn −3.00.", "The atoms' regions have mean volumes, in Å³, of: Ba 59.2, Sr 38.5 and Zn 83.0."]}, "run_times": {"this_property": ["Our DFT code, r²SCAN single point with Bader charges, 2 runs (5 atoms, 8×8×8 k-mesh, spin-polarised): 49 s each on 4 vCPUs (AMD EPYC)."]}}